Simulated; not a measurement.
{"formula": "MgSiO3", "space_group": "R-3", "property": "point defect", "of": {"defect": "interstitial O"}, "method": {"name": "r²SCAN supercell at one k-point, searched from several starting structures in PBEsol, corrected for its size, and set against HSE06's band edges", "program": "VASP 6.6.1, with our DFT code for the band edges and the permittivity, and pydefect 0.10.1 for the correction"}, "notes": ["Charges from +2 to −2 were calculated, in a supercell of 80 atoms whose images lie 9.5 Å apart. There, at one mean-value k-point, away from Γ, VASP relaxed 18 defect structures with PBEsol, and then, with r²SCAN, the best at each charge that the defect held. A relaxation stops, often at its first step in the second functional, once it is predicted to gain under 4 meV more in the first or 8 meV in the second, and that gain is counted. One that runs out of steps may have up to 50 meV left. The size correction (after Kumagai and Oba) uses a static permittivity of 9.2 to 9.3 by axis.", "The remaining notes are on the crystal's structure and ground state.", "The gap in r²SCAN is typically 20 to 30% too narrow, by our tests."], "caution": "Some of these results are doubtful; see the notes after them.", "structure": {"cell": {"a": 4.731, "c": 13.562}, "sites": [["Mg", "6c", 0, 0, 0.1404], ["Si", "6c", 0, 0, 0.3422], ["O", "18f", 0.0113, 0.3807, 0.9264]], "relaxed_in": "r²SCAN", "starting_structure": "a calculated one from the Materials Project"}, "values": {"host_band_gap_eV": 8.13, "stable_charges": [1, 0, -2], "further_charges_may_be_stable": true, "transition_levels": [{"charges": "+1/0", "above_valence_band_eV": 1.52, "below_conduction_band_eV": 6.61}, {"charges": "0/-2", "above_valence_band_eV": 4.84, "below_conduction_band_eV": 3.29}], "formation_energy_with_fermi_level_at_valence_band_top_eV": {"+1": 2.71, "0": 4.23, "-1": 9.38, "-2": 13.91}, "formation_energy_with_fermi_level_in_mid_gap_eV": 4.23, "growth_for_these_energies": {"favours_the_defect": "most", "chemical_potentials_from_elements_at_0_K_eV": {"O": -1.1}, "in_equilibrium_with": ["the phases into which the crystal would decompose, in its place", "O₂ gas at 1000 K and 1 bar"]}, "opposite_growth": {"chemical_potentials_from_elements_at_0_K_eV": {"O": -4.53}, "in_equilibrium_with": ["the phases into which the crystal would decompose, in its place", "elemental Si", "solid SiO₂ from the Materials Project"], "adds_to_formation_energy_eV": 3.43}, "unpaired_electrons": {"+1": 1, "0": 0, "-2": 0}, "capture_of_a_carrier": {"charge_before": -2, "captures": "hole", "zero_phonon_line_eV": 4.54, "relaxation_energy_eV": 1.82, "mean_phonon_energy_meV": 65, "huang_rhys_factor": 28.2, "classical_barrier_to_nonradiative_capture_eV": 1.02, "emission_peak_if_radiative_eV": 2.72, "emission_width_at_300_K_eV": 0.88}}, "ground_state": {"method": "r²SCAN", "program": "our DFT code", "energy_above_hull_meV_per_atom": 109, "magnetic_order": "none"}, "notes_on_the_results": {"notes": ["Aligned by the mean electrostatic potential, HSE06's valence-band top lies 0.89 eV below r²SCAN's, and its conduction-band bottom 0.16 eV above r²SCAN's, whose gap is 7.09 eV with the supercell's settings. Unless it is said below, a deep level stays put while those edges move, so its depth changes by that edge's shift.", "The level (0/−2) takes more than one electron at once (negative U), and there the charge −1 lies 0.30 eV higher.", "At a charge of −2, it has 2 Si at 1.81 Å, 2 Mg at 1.96 to 2.01 Å and 1 O at 2.16 Å, and one O atom has moved 1.0 Å away from it. At a charge of 0, it has 1 O at 1.45 Å and 1 Si at 1.68 Å. At a charge of +1, with one unpaired electron and 81% of the atoms' spin on three O, it has 1 O at 1.36 Å. At a charge of +2, it has 1 O at 1.35 Å.", "These energies put the crystal 102 meV per atom above its competing phases of other formulas, so it is taken as level with them, which narrows the chemical potentials' range or fixes them. From its element at 0 K, whatever else that would form, it costs 1.10 eV less.", "At a charge of −2 the defect can capture a hole from the valence-band top, which frees 4.54 eV. The atoms then move, by 2.6 amu^½ Å in mass-weighted distance, and give 1.82 eV to phonons, so the emission peaks at 2.72 eV. Of that relaxation, 0.44 eV is the correction for the cell's size, mostly for the ions' polarisation beyond it. The motion and its forces are only those within the cell. By the forces that set off that motion, the phonons' mean energy is 65 meV, and so the Huang–Rhys factor is 28. That makes the band 0.81 eV wide at half its height in the cold, and 0.88 eV at 300 K. The two states' parabolas cross 1.0 eV up, which is the classical barrier to capture without light. Any error in HSE06's gap passes into these energies. This capture is at the level (−1/−2), 4.54 eV above the valence-band top and 3.60 eV below the conduction-band bottom. That isn't among the levels above, since the state at a charge of −1 misses being stable by 0.30 eV where it comes nearest. In that state, with one unpaired electron and 88% of the atoms' spin on two O, it has 2 Si at 1.76 to 1.95 Å, 1 O at 1.90 Å and 2 Mg at 1.96 to 2.29 Å, and one O atom has moved 0.9 Å away from it. Stiff modes rule the phonons' mean energy, so the Huang–Rhys factor is a lower bound. The hole is taken from its band's edge, though by this method it first traps itself in this crystal, by 0.93 eV, which would lower the zero-phonon line by as much. In our tests in GaN, this method's emission peaks were 0.15 to 0.9 eV too low.", "At a charge of +2, but for the move of the valence-band top to HSE06's, holes are bound hardly more deeply than in the perfect crystal, if at all, and may lie on the host. So that charge isn't counted. Whether a charge more positive than +1 is stable isn't known, since that turns on an energy that this method can't give.", "These numbers aren't settled, and are only for information. With the Fermi level at the valence-band top, the formation energy came out at 2.49 eV at a charge of +2. Counted from the valence-band top, the runs put the level (+2/+1) at 0.22 eV.", "O₂ is taken as no richer than at 1000 K and 1 bar, and all else is at 0 K. With the Fermi level less than 1.18 eV below the conduction-band bottom its energy is below zero, so it would form until it had pushed the Fermi level back. No growth is in equilibrium with so unstable a crystal. Its own atoms' chemical potentials are on average 0.10 eV higher than those that are used, and one element's may be many times that, which would shift the formation energies, but not the levels.", "Each charge's spin was chosen at a k-point that splits degenerate levels, and in PBEsol unless another came close there, so a higher one may be the true one. Only its likeliest places were calculated, so a lower one may have been missed. Only the nearest neighbours are listed, so longer bonds may be left out. HSE06 often makes so wide a gap too narrow, by a few tenths of an eV or, in the widest, by over 2 eV, so levels may lie further from one edge or both than is given, and one just inside the true gap may be missed. The edges' error also passes into the formation energies of charged states, and of those with a shallow or localised carrier.", "The remaining notes are on the crystal's structure and ground state.", "The crystal lies 109 meV per atom above another structure of this formula, a measured one (COD 1548551) in space group P2_1/c."], "on_the_method": {"known_error": "This sort of defect wasn't checked systematically, but donors' levels deeper than 0.1 eV were 0.4 eV from measured ones on average, and anion vacancies' 0.6 eV; formation energies were 0.5 eV off for Schottky and Frenkel pairs, nearly all in halides, and a like calculation of neutral oxygen vacancies was 0.8 eV off."}}, "run_times": {"this_property": ["Our DFT code, r²SCAN single point (10 atoms, 100 k-points): 5 s on 4 vCPUs (AMD EPYC).", "Our DFT code, HSE06 single point with band energies (10 atoms, 4×4×4 k-mesh, bands at 1 k-point): 11 s on 16 vCPUs (AMD EPYC).", "Our DFT code, r²SCAN single point with band energies (10 atoms, 6×6×6 k-mesh, bands at 4 k-points): 7 s on 4 vCPUs (AMD EPYC).", "Our DFT code, r²SCAN DFPT Γ-point phonons, permittivity and Born charges with their ground state (10 atoms, 100 k-points, further k-points of its own for the field's response): 11 s on 16 vCPUs (AMD EPYC).", "pydefect, finite-size charge corrections, 17 runs: 2 to 3 s each on 4 vCPUs (AMD EPYC), summing to 35 s.", "Its runs, timed or not, include those on the perfect crystal, and any on an element, but not those behind its hull of competing phases."]}}